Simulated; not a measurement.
{"formula": "CsInGa2I8", "space_group": "R-3", "property": "electric field gradients and quadrupole couplings", "method": {"name": "r²SCAN+rVV10", "program": "dft", "known_error": "In our tests on 74 crystals, 83 quadrupole couplings of various elements lay typically 10% from the measured ones, and within 25% four times in five, though small ones can be far off."}, "notes": ["The gradients are for atoms at rest. Vzz is the tensor's principal value of largest size. A coupling is the size of eQVzz/h, for the isotope's tabulated quadrupole moment Q (Stone, IAEA, INDC(NDS)-0833, 2021). A site's number counts its element's sites in the structure's order.", "Spin–orbit coupling is left out, which can move the gradients at and beside In and I. In our tests it moved some heavy elements' by next to nothing, and Bi's in Bi₂Se₃ by over half.", "The remaining notes are on the crystal's structure and ground state.", "The gap of a halide in r²SCAN+rVV10 is typically 25 to 35% too narrow, by our tests."], "structure": {"cell": {"a": 7.509, "c": 31.811}, "sites": [["Cs", "3a", 0, 0, 0], ["In", "3b", 0, 0, 0.5], ["Ga", "6c", 0, 0, 0.2562], ["I", "6c", 0, 0, 0.3363], ["I", "18f", 0.009, 0.3784, 0.5624]], "relaxed_in": "r²SCAN+rVV10", "starting_structure": "a calculated one from the Alexandria database"}, "values": {"sites": {"Cs": {"Vzz_1e21_V_per_m2": -1.99, "asymmetry": 0.0, "isotope": "133Cs", "quadrupole_coupling_size_MHz": 0.165, "highest_NQR_line_MHz": 0.035}, "In": {"Vzz_1e21_V_per_m2": -0.36, "asymmetry": 0.0, "isotope": "115In", "quadrupole_coupling_size_MHz": 6.7, "highest_NQR_line_MHz": 1.12}, "Ga": {"Vzz_1e21_V_per_m2": -1.02, "asymmetry": 0.0, "isotope": "69Ga", "quadrupole_coupling_size_MHz": 4.2, "highest_NQR_line_MHz": 2.1}, "I1": {"Vzz_1e21_V_per_m2": 59.7, "asymmetry": 0.0, "Vzz_axis": "along c (towards a neighbouring Ga)", "isotope": "127I", "quadrupole_coupling_size_MHz": 993, "highest_NQR_line_MHz": 298}, "I2": {"Vzz_1e21_V_per_m2": 54.6, "asymmetry": 0.27, "Vzz_axis": "towards a neighbouring Ga", "isotope": "127I", "quadrupole_coupling_size_MHz": 909, "highest_NQR_line_MHz": 269}}}, "ground_state": {"method": "r²SCAN+rVV10", "program": "dft", "energy_above_hull_meV_per_atom": 14, "magnetic_order": "none"}, "notes_on_the_results": {"notes": ["By Löwdin's projections, I1's p orbital along the axis of Vzz holds 1.46 electrons, and the two across it 1.88 each on average; I2's p orbital along the axis of Vzz holds 1.46 electrons, and the two across it 1.86 each on average. These counts move charge from anions to cations, so they compare only between sites with like neighbours, and to about 0.03 electron. In our tests such counts followed large changes of a gradient, but not always those of about 10%."]}, "run_times": {"this_property": ["r²SCAN+rVV10 single point with electric field gradients (12 atoms, 81 k-points): 12 s on 16 vCPUs (Intel Xeon).", "r²SCAN+rVV10 single point (12 atoms, 81 k-points): 17 s on 16 vCPUs (Intel Xeon).", "Together these used 7.7 vCPU-minutes."]}}